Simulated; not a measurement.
{"formula": "C12H8Cl2FeO4S8", "space_group": "P-1", "property": "band gap", "method": {"name": "HSE06, without phonons or spin–orbit coupling", "program": "dft", "known_error": "In our tests on 44 magnetic insulators of 3d metals, HSE06 missed the measured gap, mostly an edge of absorption, by 0.7 eV on average, and was usually too wide."}, "notes": ["HSE06 can hold up moments and open a false gap in a compound that is really a metal, as many with one d electron or a mixed valence are.", "Coordinates of k are in the reciprocal axes of the conventional cell.", "The remaining notes are on the crystal's structure and ground state.", "r²SCAN+rVV10 can choose the wrong magnetic order, or give one to a crystal that really has none."], "structure": {"cell": {"a": 8.871, "b": 11.316, "c": 11.31, "alpha": 111.87, "beta": 103.59, "gamma": 100.62}, "sites": [["Fe", "2i", 0.1761, 0.376, 0.3509], ["H", "2i", 0.0376, 0.6144, 0.1276], ["H", "2i", 0.1248, 0.6839, 0.306], ["H", "2i", 0.1327, 0.4923, 0.771], ["H", "2i", 0.1541, 0.3363, 0.6727], ["H", "2i", 0.1666, 0.0877, 0.4871], ["H", "2i", 0.2261, 0.1641, 0.6661], ["H", "2i", 0.426, 0.2624, 0.5784], ["H", "2i", 0.4619, 0.1064, 0.5068], ["C", "2i", 0.0221, 0.6722, 0.223], ["C", "2i", 0.0456, 0.568, 0.5068], ["C", "2i", 0.1347, 0.3943, 0.7661], ["C", "2i", 0.1421, 0.181, 0.8718], ["C", "2i", 0.2563, 0.1032, 0.5803], ["C", "2i", 0.2779, 0.2903, 0.9328], ["C", "2i", 0.3466, 0.129, 0.0319], ["C", "2i", 0.3967, 0.9695, 0.7079], ["C", "2i", 0.4213, 0.0709, 0.1071], ["C", "2i", 0.4245, 0.1695, 0.5871], ["C", "2i", 0.4687, 0.9206, 0.225], ["C", "2i", 0.4873, 0.4912, 0.5615], ["O", "2i", 0.0072, 0.6667, 0.5749], ["O", "2i", 0.1494, 0.569, 0.449], ["O", "2i", 0.3447, 0.4408, 0.5517], ["O", "2i", 0.3867, 0.4719, 0.3387], ["S", "2i", 0.0414, 0.8416, 0.244], ["S", "2i", 0.1514, 0.052, 0.9186], ["S", "2i", 0.2273, 0.9381, 0.5732], ["S", "2i", 0.3088, 0.4358, 0.911], ["S", "2i", 0.3221, 0.9168, 0.0905], ["S", "2i", 0.3913, 0.8475, 0.7672], ["S", "2i", 0.4241, 0.7778, 0.2502], ["S", "2i", 0.439, 0.2855, 0.0508], ["Cl", "2i", 0.0251, 0.3427, 0.1442], ["Cl", "2i", 0.2093, 0.1716, 0.3011]], "relaxed_in": "r²SCAN+rVV10", "starting_structure": "a measured one from the Crystallography Open Database"}, "values": {"band_gap_eV": 0.65, "gap_type": "indirect, but nearly direct", "valence_top_at": "zone-boundary point k = (0.5, 0, −0.5)", "conduction_bottom_at": "zone-boundary point k = (0.5, −0.5, 0)", "least_direct_gap_eV": 0.66, "least_direct_gap_at": "zone-boundary point k = (0.5, 0, −0.5)"}, "ground_state": {"method": "r²SCAN+rVV10", "program": "dft", "energy_above_hull_meV_per_atom": 231, "band_gap_eV": 0.14, "magnetic_order": "antiferromagnetic"}, "run_times": {"this_property": ["HSE06 single point with band energies, 3 runs (70 atoms, 8 k-points, spin-polarised): from 2.9 min (bands at 5 k-points) to 3.1 min (bands at 7 k-points) on 32 vCPUs (AMD EPYC), summing to 9.0 min.", "PBEsol+U single point, 2 runs (70 atoms, 8 k-points, spin-polarised): 14 to 17 s each on 16 vCPUs (AMD EPYC).", "PBEsol+U search for the lowest filling of the orbitals (70 atoms, 8 k-points, spin-polarised, light settings): 38 s on 16 vCPUs (AMD EPYC).", "Together these used 5.1 vCPU-hours."]}}